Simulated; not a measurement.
{"material": "amorphous B₀.₇Ga₀.₃O₁.₂₉N₀.₁₄ on GaAs", "family": "amorphous insulators on silicon, germanium and other cubic channels", "design": {"channel": "GaAs", "host": "B", "guest": "Ga", "share": 0.3, "nitrogen": 0.1}, "what": "one cell of amorphous B₀.₇Ga₀.₃O₁.₂₉N₀.₁₄", "formula": "Ga16B38N8O69", "method": "Quenched from the melt with the learned potential PET-MAD, which also gave the vibrations, and relaxed with its cell in r²SCAN (our DFT code). The gap with vibrations is from one snapshot, so its difference from the gap at rest is noisy. A gap is at Γ. It passes over one filled level for every 20 anions, and up to as many empty ones that are spread over fewer than ten atoms. The optical permittivity is from r²SCAN in VASP.", "check_against_measurements": {"summary": "This method failed its check, against internal photoemission from one group on 12 channels and photoemission from seven groups on silicon. Between channels, a change in the insulator's conduction edge over the channel's valence edge was 0.68 eV off (root mean square), where 0.5 was allowed and predicting no change gives 0.70. A change of insulator was 0.69 eV off for electrons, against 0.64, and 0.87 for holes, against 0.92. Without silica, both were about twice as far off as predicting no change. Against internal photoemission, the conduction edges of insulators other than silica lay 0.5 eV too low on silicon, on average, and 0.5 eV too high on germanium. Barriers for holes were 0.7 eV too high on average, and Al₂O₃'s and HfO₂'s on silicon 0.9 to 2.3 eV too high. Nine of the alloy channels weren't compared, SiGe among them. The channel's gap, which the barrier for electrons subtracts, is unchecked, as are the density, the permittivity and the bonds.", "properties": {}}, "caveats": ["By our own rule, a cell is partly crystallised if its cations' strongest Bragg peak is over half a perfect crystal's. Glassy ones have 0.15 to 0.4 of it, and some lie between.", "The hybrid's gaps of these glasses can miss those of real films by about 2 eV either way. Silica's is 9.9 eV against a measured 8.9 (Afanas'ev and Stesmans, 2000)."], "quench_ps": 14.4, "partly_crystallised": false, "density_g_cm3": 2.353, "optical_permittivity_zz": 2.305, "gap_ev": {"r2scan": 4.432, "hse06": 5.548, "dielectric_dependent_pbe0": 8.172, "dielectric_dependent_pbe0_with_vibrations": 7.794}, "cations": {"B": {"anions_around": 3.026, "median_bond_angstrom": 1.376}, "Ga": {"anions_around": 4.125, "median_bond_angstrom": 1.884}}, "largest_force_left_ev_angstrom": 0.036, "structure_from_learned_potential": {"lattice_angstrom": [[12.381, 0.0, 0.0], [0.0, 12.381, 0.0], [0.0, 0.0, 12.381]], "sites_fractional": [["Ga", 0.6432, 0.3553, 0.1374], ["O", 0.3798, 0.8555, 0.77], ["B", 0.7755, 0.5244, 0.0786], ["Ga", 0.964, 0.5825, 0.7083], ["O", 0.1964, 0.8537, 0.581], ["O", 0.4896, 0.3123, 0.783], ["B", 0.7089, 0.3058, 0.6837], ["O", 0.3977, 0.7512, 0.0064], ["N", 0.3186, 0.3287, 0.3092], ["O", 0.5979, 0.109, 0.4986], ["Ga", 0.2931, 0.249, 0.5813], ["Ga", 0.3571, 0.2746, 0.1742], ["B", 0.5666, 0.3964, 0.3339], ["N", 0.1817, 0.9133, 0.7678], ["O", 0.6902, 0.4645, 0.0522], ["O", 0.0689, 0.905, 0.9385], ["B", 0.8974, 0.36, 0.7527], ["B", 0.7508, 0.7084, 0.0037], ["O", 0.3337, 0.0428, 0.7658], ["O", 0.5233, 0.8069, 0.6475], ["O", 0.2563, 0.3464, 0.0692], ["B", 0.1935, 0.5633, 0.3627], ["B", 0.4209, 0.3912, 0.8196], ["O", 0.6416, 0.3145, 0.598], ["Ga", 0.3032, 0.9343, 0.485], ["B", 0.159, 0.9143, 0.8798], ["B", 0.9637, 0.0896, 0.1275], ["N", 0.418, 0.962, 0.6064], ["O", 0.4913, 0.3108, 0.1039], ["O", 0.7044, 0.7038, 0.563], ["B", 0.9274, 0.7842, 0.386], ["B", 0.2221, 0.4224, 0.6903], ["O", 0.2524, 0.0693, 0.4881], ["O", 0.9592, 0.0119, 0.0488], ["B", 0.5304, 0.678, 0.2627], ["O", 0.4093, 0.16, 0.6352], ["O", 0.4315, 0.4908, 0.7697], ["O", 0.9747, 0.6072, 0.9887], ["O", 0.5089, 0.2986, 0.3318], ["B", 0.1897, 0.5962, 0.7597], ["O", 0.5914, 0.8673, 0.4117], ["O", 0.9207, 0.2901, 0.8351], ["O", 0.4652, 0.148, 0.9995], ["N", 0.4584, 0.7717, 0.2875], ["O", 0.9926, 0.8028, 0.4826], ["Ga", 0.573, 0.6706, 0.634], ["B", 0.545, 0.5733, 0.4286], ["B", 0.8113, 0.7115, 0.5957], ["O", 0.0989, 0.1079, 0.3764], ["O", 0.4754, 0.5927, 0.9201], ["Ga", 0.5337, 0.2257, 0.5566], ["B", 0.5837, 0.2817, 0.8342], ["B", 0.4076, 0.3118, 0.3795], ["O", 0.0693, 0.4904, 0.1058], ["B", 0.4906, 0.8558, 0.357], ["B", 0.9695, 0.5288, 0.0634], ["Ga", 0.6827, 0.7435, 0.4154], ["O", 0.2356, 0.6735, 0.8187], ["O", 0.3506, 0.131, 0.1542], ["Ga", 0.1014, 0.3369, 0.1069], ["O", 0.5045, 0.609, 0.524], ["Ga", 0.3265, 0.6452, 0.9298], ["O", 0.1713, 0.2355, 0.5006], ["O", 0.2698, 0.327, 0.7037], ["O", 0.4075, 0.2942, 0.4904], ["B", 0.3008, 0.4167, 0.9943], ["B", 0.441, 0.8681, 0.6793], ["O", 0.2803, 0.526, 0.0147], ["O", 0.8784, 0.4786, 0.0971], ["N", 0.1661, 0.616, 0.4668], ["B", 0.3009, 0.9357, 0.7946], ["B", 0.925, 0.6733, 0.9133], ["O", 0.5858, 0.2829, 0.9441], ["B", 0.1726, 0.1369, 0.4531], ["B", 0.4175, 0.0862, 0.0805], ["N", 0.0584, 0.859, 0.1294], ["O", 0.2028, 0.4618, 0.5868], ["O", 0.5225, 0.6285, 0.1655], ["O", 0.2385, 0.8367, 0.3835], ["O", 0.0262, 0.2823, 0.9978], ["O", 0.0104, 0.9578, 0.3019], ["Ga", 0.1883, 0.5811, 0.1307], ["O", 0.9699, 0.6797, 0.8142], ["Ga", 0.531, 0.9853, 0.4995], ["O", 0.8344, 0.7333, 0.9345], ["B", 0.1575, 0.7973, 0.1108], ["B", 0.5036, 0.5638, 0.815], ["N", 0.231, 0.6227, 0.2683], ["Ga", 0.1452, 0.7628, 0.4706], ["Ga", 0.5345, 0.6844, 0.0317], ["O", 0.8336, 0.2528, 0.9954], ["O", 0.2043, 0.4889, 0.7784], ["B", 0.8043, 0.2101, 0.0931], ["O", 0.7695, 0.6349, 0.0848], ["O", 0.8222, 0.7784, 0.3872], ["B", 0.0286, 0.927, 0.0399], ["B", 0.0192, 0.8671, 0.2401], ["O", 0.0572, 0.1027, 0.1883], ["B", 0.9284, 0.2766, 0.9445], ["Ga", 0.3085, 0.7545, 0.2755], ["B", 0.1341, 0.8822, 0.6706], ["O", 0.4421, 0.9794, 0.0801], ["O", 0.522, 0.4679, 0.4054], ["N", 0.6018, 0.6404, 0.3492], ["O", 0.7063, 0.2249, 0.1357], ["B", 0.1652, 0.5628, 0.5677], ["O", 0.991, 0.7733, 0.2946], ["O", 0.8742, 0.6238, 0.6016], ["B", 0.9545, 0.8342, 0.5882], ["O", 0.1685, 0.7068, 0.0512], ["O", 0.8118, 0.348, 0.6819], ["O", 0.426, 0.9421, 0.3894], ["O", 0.3631, 0.3771, 0.9139], ["O", 0.8788, 0.1513, 0.1519], ["B", 0.3867, 0.0576, 0.672], ["O", 0.2656, 0.9305, 0.9218], ["O", 0.1259, 0.6206, 0.6631], ["O", 0.1732, 0.4556, 0.3594], ["B", 0.059, 0.0592, 0.289], ["O", 0.1346, 0.309, 0.2439], ["O", 0.85, 0.8153, 0.6116], ["B", 0.5102, 0.2455, 0.0138], ["O", 0.5878, 0.6061, 0.7631], ["Ga", 0.3463, 0.8834, 0.0423], ["O", 0.0228, 0.877, 0.6596], ["O", 0.2518, 0.8425, 0.1561], ["B", 0.2063, 0.3632, 0.3076], ["O", 0.6529, 0.7538, 0.9878], ["O", 0.6498, 0.4147, 0.2698], ["O", 0.9687, 0.4433, 0.7376], ["O", 0.6752, 0.2592, 0.7803]]}, "structure_after_r2scan": {"lattice_angstrom": [[11.909, 0.018, -0.143], [0.018, 13.361, -0.152], [-0.143, -0.152, 12.168]], "sites_fractional": [["Ga", 0.6542, 0.3505, 0.1323], ["O", 0.4012, 0.8749, 0.7716], ["B", 0.7556, 0.5089, 0.0281], ["Ga", 0.9555, 0.5806, 0.7125], ["O", 0.2117, 0.8401, 0.5935], ["O", 0.5038, 0.3182, 0.8053], ["B", 0.7059, 0.3053, 0.6791], ["O", 0.4043, 0.7669, 0.01], ["N", 0.3245, 0.3411, 0.304], ["O", 0.5906, 0.1083, 0.4777], ["Ga", 0.2874, 0.243, 0.5733], ["Ga", 0.363, 0.2833, 0.1676], ["B", 0.567, 0.4123, 0.3252], ["N", 0.1984, 0.9227, 0.7738], ["O", 0.6818, 0.4339, 0.0205], ["O", 0.0927, 0.8849, 0.946], ["B", 0.8823, 0.3794, 0.7646], ["B", 0.7487, 0.7024, 0.9941], ["O", 0.35, 0.049, 0.7696], ["O", 0.4775, 0.7969, 0.6086], ["O", 0.2681, 0.3677, 0.0716], ["B", 0.198, 0.568, 0.3605], ["B", 0.4591, 0.406, 0.8422], ["O", 0.64, 0.304, 0.5878], ["Ga", 0.2948, 0.9277, 0.4829], ["B", 0.1785, 0.9171, 0.887], ["B", 0.9238, 0.0534, 0.091], ["N", 0.4198, 0.9692, 0.6017], ["O", 0.505, 0.2903, 0.095], ["O", 0.691, 0.724, 0.5839], ["B", 0.9267, 0.7836, 0.3985], ["B", 0.2266, 0.4215, 0.6769], ["O", 0.2047, 0.0334, 0.4882], ["O", 0.9436, 0.9657, 0.0356], ["B", 0.5295, 0.6851, 0.2719], ["O", 0.4041, 0.1544, 0.624], ["O", 0.4926, 0.4902, 0.7901], ["O", 0.9853, 0.6037, 0.9823], ["O", 0.5218, 0.3162, 0.3378], ["B", 0.1999, 0.587, 0.757], ["O", 0.5918, 0.8765, 0.4101], ["O", 0.8862, 0.3166, 0.8522], ["O", 0.4797, 0.1202, 0.0274], ["N", 0.4605, 0.778, 0.2842], ["O", 0.9981, 0.7909, 0.4976], ["Ga", 0.5516, 0.6811, 0.639], ["B", 0.5445, 0.5746, 0.4357], ["B", 0.8035, 0.7123, 0.6122], ["O", 0.092, 0.1056, 0.3423], ["O", 0.4692, 0.6031, 0.9397], ["Ga", 0.5337, 0.2183, 0.5418], ["B", 0.5963, 0.2638, 0.8383], ["B", 0.4133, 0.3217, 0.3788], ["O", 0.0587, 0.5016, 0.1184], ["B", 0.4877, 0.8609, 0.3524], ["B", 0.9636, 0.5353, 0.0579], ["Ga", 0.6726, 0.7563, 0.4344], ["O", 0.2371, 0.6629, 0.82], ["O", 0.3386, 0.1502, 0.1607], ["Ga", 0.1064, 0.3607, 0.1016], ["O", 0.5158, 0.5838, 0.5426], ["Ga", 0.3164, 0.6603, 0.9498], ["O", 0.1762, 0.2073, 0.4801], ["O", 0.2609, 0.3276, 0.6875], ["O", 0.4065, 0.2913, 0.4871], ["B", 0.313, 0.4366, 0.0015], ["B", 0.4355, 0.8748, 0.6659], ["O", 0.2778, 0.5351, 0.0194], ["O", 0.8624, 0.4948, 0.0771], ["N", 0.1697, 0.6125, 0.4691], ["B", 0.3205, 0.9494, 0.7999], ["B", 0.9295, 0.6736, 0.9192], ["O", 0.6032, 0.2246, 0.9401], ["B", 0.1588, 0.1134, 0.4364], ["B", 0.4103, 0.087, 0.1093], ["N", 0.0518, 0.8339, 0.1284], ["O", 0.1925, 0.4589, 0.5755], ["O", 0.5264, 0.6349, 0.1745], ["O", 0.2362, 0.8225, 0.3905], ["O", 0.0505, 0.338, 0.9671], ["O", 0.0101, 0.9476, 0.2902], ["Ga", 0.1837, 0.5848, 0.1326], ["O", 0.9544, 0.6806, 0.8134], ["Ga", 0.5256, 0.9923, 0.4868], ["O", 0.8519, 0.7367, 0.9671], ["B", 0.1605, 0.7883, 0.1082], ["B", 0.5108, 0.5835, 0.8352], ["N", 0.232, 0.6287, 0.2698], ["Ga", 0.1556, 0.7497, 0.485], ["Ga", 0.5375, 0.6935, 0.0426], ["O", 0.8864, 0.2758, 0.0404], ["O", 0.2328, 0.4897, 0.7655], ["B", 0.8132, 0.207, 0.0806], ["O", 0.7249, 0.5998, 0.9854], ["O", 0.8174, 0.7834, 0.4017], ["B", 0.0263, 0.897, 0.0374], ["B", 0.0156, 0.8558, 0.2403], ["O", 0.9948, 0.0889, 0.1746], ["B", 0.9413, 0.3093, 0.9513], ["Ga", 0.3065, 0.7534, 0.277], ["B", 0.149, 0.8759, 0.6812], ["O", 0.4191, 0.9884, 0.1348], ["O", 0.5149, 0.4834, 0.3885], ["N", 0.5912, 0.6535, 0.3699], ["O", 0.7266, 0.2332, 0.1427], ["B", 0.1607, 0.5556, 0.5645], ["O", 0.9888, 0.7757, 0.3047], ["O", 0.8553, 0.6229, 0.6098], ["B", 0.9625, 0.8197, 0.6062], ["O", 0.181, 0.7023, 0.0473], ["O", 0.7999, 0.3657, 0.6844], ["O", 0.4161, 0.9402, 0.3799], ["O", 0.3859, 0.405, 0.9267], ["O", 0.8345, 0.1071, 0.0585], ["B", 0.3902, 0.0602, 0.6683], ["O", 0.2864, 0.9439, 0.9319], ["O", 0.1218, 0.6065, 0.6646], ["O", 0.1801, 0.4678, 0.3466], ["B", 0.0352, 0.0472, 0.2689], ["O", 0.131, 0.324, 0.2383], ["O", 0.8568, 0.8021, 0.6332], ["B", 0.5269, 0.211, 0.0203], ["O", 0.5626, 0.6565, 0.7826], ["Ga", 0.3581, 0.89, 0.0574], ["O", 0.0347, 0.8621, 0.6781], ["O", 0.2522, 0.8362, 0.1575], ["B", 0.2097, 0.3764, 0.3006], ["O", 0.6642, 0.7633, 0.0242], ["O", 0.6473, 0.4289, 0.2538], ["O", 0.9582, 0.4555, 0.758], ["O", 0.6815, 0.2473, 0.7689]]}, "run_times": ["r²SCAN and HSE06 on the channel's crystal in our DFT code (8 atoms): 46 s on 16 vCPUs (Intel Xeon).", "melt, quench and vibrations of the glass with PET-MAD, 6 runs (131 atoms): 2,959 to 3,102 s each on 4 vCPUs (AMD EPYC).", "r²SCAN relaxation of the glass in our DFT code, 6 runs (131 atoms): 230 to 887 s each on 16 vCPUs (AMD EPYC, Intel Xeon).", "levels of the glass in our DFT code, once with HSE06 and twice with dielectric-dependent PBE0, 6 runs (131 atoms): 366 to 806 s each on 16 vCPUs (AMD EPYC, Intel Xeon).", "melt and quench of the insulator on the channel with PET-MAD, 10 runs (267 atoms): 1,077 to 2,590 s each on 16 vCPUs (AMD EPYC).", "r²SCAN relaxation of the stack in our DFT code, 10 runs (267 atoms): 258 to 478 s each on 16 vCPUs (AMD EPYC, Intel Xeon)."]}